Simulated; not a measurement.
{"series": "Ions by the loss of X from Mg(tBu)X, in the gas", "what_changes": "the ligand X", "about": "These values are gathered from the members' own records, and the series may have further members that aren't given here. A pair of members is compared in the methods that have both. The methods disagree on it if two put it in opposite orders, each by more than any stated margin, and it's otherwise too close to tell if one is within that margin. Signs are counted likewise. A percentage is null where the mean size is within the margin. Agreement between methods doesn't show that they're right.", "quantities": [{"quantity": "the threshold at 0 K of dissociative attachment, with the electron on what is lost, in eV", "methods_and_checks": ["A threshold is the least energy that an electron has to bring for the parts at rest, with no barrier or resonance calculated, and a negative one means that the step gives out energy. Single points in PySCF, in a triple-zeta basis with diffuse functions (quadruple zeta for CCSD(T)), on ωB97X-D3(BJ) structures, with a shared spin–orbit shift and, unless the value is vertical, zero-point energy. A member may never have been made. Each ion has the lowest form that any start reached. Other isomers weren't searched for, and may lie lower. Thresholds of attachment aren't checked against measurements."], "members": [{"member": "e⁻ + MgCp(tBu) → Mg(tBu) + Cp⁻ (X = Cp)", "ωB97M-V": 1.8, "PBE0-D3(BJ)": 1.67, "r²SCAN-D4": 1.7, "B2GP-PLYP-D3(BJ)": 1.73}, {"member": "e⁻ + MgH(tBu) → Mg(tBu) + H⁻ (X = H)", "ωB97M-V": 2.15, "PBE0-D3(BJ)": 2.06, "r²SCAN-D4": 2.03, "B2GP-PLYP-D3(BJ)": 2.23, "CCSD(T)": 2.15}, {"member": "e⁻ + Mg(tBu)2 → Mg(tBu) + tBu⁻ (X = tBu, tert-butyl)", "ωB97M-V": 2.1, "PBE0-D3(BJ)": 1.94, "r²SCAN-D4": 1.8, "B2GP-PLYP-D3(BJ)": 2.04}, {"member": "e⁻ + Mg(tBu)Cl → Mg(tBu) + Cl⁻ (X = Cl)", "ωB97M-V": 1.25, "PBE0-D3(BJ)": 1.12, "r²SCAN-D4": 1.15, "B2GP-PLYP-D3(BJ)": 1.23, "CCSD(T)": 1.3}], "agreement": {"margin": 0.05, "all methods": {"on_each_member's_sign": {"agree": 4, "disagree": 0}, "on_each_pair's_order": {"agree": 5, "disagree": 0, "too_close_to_tell": 1}}, "PBE0-D3(BJ) against ωB97M-V": {"on_each_member's_sign": {"agree": 4, "disagree": 0}, "on_each_pair's_order": {"agree": 5, "disagree": 0, "too_close_to_tell": 1}, "mean_difference": -0.128, "mean_absolute_difference_as_percent_of_the_mean_size": 7.0, "mean_absolute_difference_in_changes_between_members_as_percent_of_their_mean_size": 7.0}, "r²SCAN-D4 against ωB97M-V": {"on_each_member's_sign": {"agree": 4, "disagree": 0}, "on_each_pair's_order": {"agree": 5, "disagree": 0, "too_close_to_tell": 1}, "mean_difference": -0.155, "mean_absolute_difference_as_percent_of_the_mean_size": 8.5, "mean_absolute_difference_in_changes_between_members_as_percent_of_their_mean_size": 20.7}, "B2GP-PLYP-D3(BJ) against ωB97M-V": {"on_each_member's_sign": {"agree": 4, "disagree": 0}, "on_each_pair's_order": {"agree": 5, "disagree": 0, "too_close_to_tell": 1}, "mean_difference": -0.0175, "mean_absolute_difference_as_percent_of_the_mean_size": 3.2, "mean_absolute_difference_in_changes_between_members_as_percent_of_their_mean_size": 16.3}, "CCSD(T) against ωB97M-V": {"on_each_member's_sign": {"agree": 2, "disagree": 0}, "on_each_pair's_order": {"agree": 1, "disagree": 0}, "mean_difference": 0.025, "mean_absolute_difference_as_percent_of_the_mean_size": 1.5, "mean_absolute_difference_in_changes_between_members_as_percent_of_their_mean_size": 5.6}}}, {"quantity": "the threshold at 0 K of dissociative ionisation, in eV", "methods_and_checks": ["A threshold is the least energy that an electron has to bring for the parts at rest, with no barrier or resonance calculated, and a negative one means that the step gives out energy. Single points in PySCF, in a triple-zeta basis with diffuse functions (quadruple zeta for CCSD(T)), on ωB97X-D3(BJ) structures, with a shared spin–orbit shift and, unless the value is vertical, zero-point energy. A member may never have been made. Each ion has the lowest form that any start reached. Other isomers weren't searched for, and may lie lower. The check that follows covers only the members that are marked as within it. On 16 measured thresholds of dissociative ionisation (of halomethanes, three hydrides and three carbonyls), ωB97M-V is off by a mean of 0.25 eV (2.1%), which passes the limit of 3% that was set beforehand, as do its trends."], "members": [{"member": "e⁻ + MgCp(tBu) → Mg(tBu)⁺ + Cp + 2 e⁻ (X = Cp)", "ωB97M-V": 9.78, "PBE0-D3(BJ)": 9.68, "r²SCAN-D4": 9.68, "B2GP-PLYP-D3(BJ)": 9.73}, {"member": "e⁻ + MgH(tBu) → Mg(tBu)⁺ + H + 2 e⁻ (X = H)", "ωB97M-V": 9.11, "PBE0-D3(BJ)": 8.92, "r²SCAN-D4": 9.0, "B2GP-PLYP-D3(BJ)": 8.9, "CCSD(T)": 9.04}, {"member": "e⁻ + Mg(tBu)2 → Mg(tBu)⁺ + tBu + 2 e⁻ (X = tBu, tert-butyl)", "ωB97M-V": 8.16, "PBE0-D3(BJ)": 7.97, "r²SCAN-D4": 7.86, "B2GP-PLYP-D3(BJ)": 8.06}, {"member": "e⁻ + Mg(tBu)Cl → Mg(tBu)⁺ + Cl + 2 e⁻ (X = Cl)", "ωB97M-V": 11.04, "PBE0-D3(BJ)": 10.92, "r²SCAN-D4": 11.01, "B2GP-PLYP-D3(BJ)": 10.9, "CCSD(T)": 10.99}], "agreement": {"margin": 0.05, "all methods": {"on_each_member's_sign": {"agree": 4, "disagree": 0}, "on_each_pair's_order": {"agree": 6, "disagree": 0}}, "PBE0-D3(BJ) against ωB97M-V": {"on_each_member's_sign": {"agree": 4, "disagree": 0}, "on_each_pair's_order": {"agree": 6, "disagree": 0}, "mean_difference": -0.15, "mean_absolute_difference_as_percent_of_the_mean_size": 1.6, "mean_absolute_difference_in_changes_between_members_as_percent_of_their_mean_size": 3.7}, "r²SCAN-D4 against ωB97M-V": {"on_each_member's_sign": {"agree": 4, "disagree": 0}, "on_each_pair's_order": {"agree": 6, "disagree": 0}, "mean_difference": -0.135, "mean_absolute_difference_as_percent_of_the_mean_size": 1.4, "mean_absolute_difference_in_changes_between_members_as_percent_of_their_mean_size": 8.8}, "B2GP-PLYP-D3(BJ) against ωB97M-V": {"on_each_member's_sign": {"agree": 4, "disagree": 0}, "on_each_pair's_order": {"agree": 6, "disagree": 0}, "mean_difference": -0.125, "mean_absolute_difference_as_percent_of_the_mean_size": 1.3, "mean_absolute_difference_in_changes_between_members_as_percent_of_their_mean_size": 5.6}, "CCSD(T) against ωB97M-V": {"on_each_member's_sign": {"agree": 2, "disagree": 0}, "on_each_pair's_order": {"agree": 1, "disagree": 0}, "mean_difference": -0.06, "mean_absolute_difference_as_percent_of_the_mean_size": 0.6, "mean_absolute_difference_in_changes_between_members_as_percent_of_their_mean_size": 1.0}}}, {"quantity": "the threshold at 0 K of dissociative attachment, with the electron on what remains, in eV", "methods_and_checks": ["A threshold is the least energy that an electron has to bring for the parts at rest, with no barrier or resonance calculated, and a negative one means that the step gives out energy. Single points in PySCF, in a triple-zeta basis with diffuse functions (quadruple zeta for CCSD(T)), on ωB97X-D3(BJ) structures, with a shared spin–orbit shift and, unless the value is vertical, zero-point energy. A member may never have been made. Each ion has the lowest form that any start reached. Other isomers weren't searched for, and may lie lower. Thresholds of attachment aren't checked against measurements."], "members": [{"member": "e⁻ + MgCp(tBu) → Mg(tBu)⁻ + Cp (X = Cp)", "ωB97M-V": 2.59, "PBE0-D3(BJ)": 2.48, "r²SCAN-D4": 2.5, "B2GP-PLYP-D3(BJ)": 2.66}, {"member": "e⁻ + MgH(tBu) → Mg(tBu)⁻ + H (X = H)", "ωB97M-V": 1.93, "PBE0-D3(BJ)": 1.72, "r²SCAN-D4": 1.82, "B2GP-PLYP-D3(BJ)": 1.83, "CCSD(T)": 1.81}, {"member": "e⁻ + Mg(tBu)2 → Mg(tBu)⁻ + tBu (X = tBu, tert-butyl)", "ωB97M-V": 0.97, "PBE0-D3(BJ)": 0.77, "r²SCAN-D4": 0.68, "B2GP-PLYP-D3(BJ)": 0.99}, {"member": "e⁻ + Mg(tBu)Cl → Mg(tBu)⁻ + Cl (X = Cl)", "ωB97M-V": 3.85, "PBE0-D3(BJ)": 3.72, "r²SCAN-D4": 3.83, "B2GP-PLYP-D3(BJ)": 3.82, "CCSD(T)": 3.76}], "agreement": {"margin": 0.05, "all methods": {"on_each_member's_sign": {"agree": 4, "disagree": 0}, "on_each_pair's_order": {"agree": 6, "disagree": 0}}, "PBE0-D3(BJ) against ωB97M-V": {"on_each_member's_sign": {"agree": 4, "disagree": 0}, "on_each_pair's_order": {"agree": 6, "disagree": 0}, "mean_difference": -0.162, "mean_absolute_difference_as_percent_of_the_mean_size": 7.0, "mean_absolute_difference_in_changes_between_members_as_percent_of_their_mean_size": 4.0}, "r²SCAN-D4 against ωB97M-V": {"on_each_member's_sign": {"agree": 4, "disagree": 0}, "on_each_pair's_order": {"agree": 6, "disagree": 0}, "mean_difference": -0.127, "mean_absolute_difference_as_percent_of_the_mean_size": 5.5, "mean_absolute_difference_in_changes_between_members_as_percent_of_their_mean_size": 8.9}, "B2GP-PLYP-D3(BJ) against ωB97M-V": {"on_each_member's_sign": {"agree": 4, "disagree": 0}, "on_each_pair's_order": {"agree": 6, "disagree": 0}, "mean_difference": -0.01, "mean_absolute_difference_as_percent_of_the_mean_size": 2.4, "mean_absolute_difference_in_changes_between_members_as_percent_of_their_mean_size": 6.0}, "CCSD(T) against ωB97M-V": {"on_each_member's_sign": {"agree": 2, "disagree": 0}, "on_each_pair's_order": {"agree": 1, "disagree": 0}, "mean_difference": -0.105, "mean_absolute_difference_as_percent_of_the_mean_size": 3.6, "mean_absolute_difference_in_changes_between_members_as_percent_of_their_mean_size": 1.6}}}]}